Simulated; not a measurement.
{"formula": "Rb2SnSb", "space_group": "Pbcm", "property": "Mössbauer parameters", "of": {"nucleus": "119Sn"}, "method": {"name": "r²SCAN+rVV10", "program": "dft", "known_error": "In our tests its isomer shifts missed 27 measured ones by 0.12 mm/s on average, and its splittings were typically a quarter off, and too large for tin(II)."}, "notes": ["The parameters are for atoms at rest. Velocities are for the γ ray of 23.87 keV. The splitting has the sign of eQVzz, for the excited level's tabulated quadrupole moment Q of −132 mb (Stone, IAEA, INDC(NDS)-0833, 2021).", "The isomer shift is against CaSnO₃ or SnO₂, from the density at the nucleus by a straight line that is fitted to the measured shifts of 27 sites. How well it ranks similar crystals hasn't been tested.", "Spin–orbit coupling is left out, which can move the gradients at and beside Sn and Sb. In our tests it moved some heavy elements' by next to nothing, and Bi's in Bi₂Se₃ by over half."], "caution": "The crystal's structure or ground state is in some doubt; see the notes after the results.", "structure": {"cell": {"a": 6.976, "b": 13.601, "c": 6.477}, "sites": [["Rb", "4d", 0.109, 0.1603, 0.25], ["Rb", "4d", 0.3315, 0.4864, 0.25], ["Sn", "4c", 0.5933, 0.25, 0], ["Sb", "4d", 0.1717, 0.8858, 0.25]], "relaxed_in": "r²SCAN+rVV10", "starting_structure": "a calculated one, made by putting other elements into a structure from the Materials Project or the Crystallography Open Database and relaxing it with the learned potential PET-OMat"}, "values": {"sites": {"Sn": {"isomer_shift_mm_per_s": 2.49, "quadrupole_splitting_mm_per_s": -1.0, "Vzz_1e21_V_per_m2": 11.2, "asymmetry": 0.69, "Vzz_axis": "at 35° to its shortest bond (to Sb)"}}}, "ground_state": {"method": "r²SCAN+rVV10", "program": "dft", "energy_above_hull_meV_per_atom": 0, "magnetic_order": "none"}, "notes_on_the_results": {"notes": ["At Sn, a coarser mesh of k-points changes the quadrupole splitting by 0.08 mm/s.", "By Löwdin's projections, Sn's valence shell holds 1.66 s and 2.74 p electrons, of which the p orbital along the axis of Vzz holds 0.72 electrons, and the two across it 1.01 each on average. These counts move charge from anions to cations, so they compare only between sites with like neighbours, and to about 0.03 electron. In our tests such counts followed large changes of a gradient, but not always those of about 10%. In a few test crystals an s electron was worth about +3.6 mm/s of shift, and a p electron −0.4.", "The remaining notes are on the crystal's structure and ground state.", "The ground state's bands, in r²SCAN+rVV10, touch or overlap only slightly, and that functional can close a real gap."]}, "run_times": {"this_property": ["r²SCAN+rVV10 single point with electric field gradients, 2 runs (16 atoms): 20 s (144 k-points) and 33 s (320 k-points) on 16 vCPUs (Intel Xeon).", "r²SCAN+rVV10 single point (16 atoms, 144 k-points): 21 s on 16 vCPUs (Intel Xeon).", "Together these used 20 vCPU-minutes."]}}